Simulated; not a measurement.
{"formula": "GaRhTaO6", "space_group": "P4_2nm", "property": "a calculation that gave no result", "of": {"calculation": "magnetocrystalline anisotropy", "settings": {"functional": "r2SCAN", "self-consistent": false}}, "method": {"name": "magnetocrystalline anisotropy, for the crystal as relaxed in r²SCAN", "program": "dft"}, "notes": ["The remaining notes are on the crystal's structure and ground state.", "The magnetic orders were compared without spin–orbit coupling, which is strong on Rh, and can change which is lowest.", "r²SCAN can choose the wrong magnetic order, or give one to a crystal that really has none."], "caution": "The crystal's structure or ground state is in some doubt; see the notes after the results.", "structure": {"cell": {"a": 4.605, "c": 9.118}, "sites": [["Ga", "2a", 0, 0, 0], ["Rh", "2a", 0, 0, 0.3331], ["Ta", "2a", 0, 0, 0.6615], ["O", "4c", 0.1948, 0.1948, 0.1665], ["O", "4c", 0.1981, 0.1981, 0.8322], ["O", "4c", 0.2012, 0.2012, 0.5035]], "relaxed_in": "r²SCAN", "starting_structure": "a calculated one from the Alexandria database"}, "ground_state": {"method": "r²SCAN", "program": "dft", "energy_above_hull_meV_per_atom": 79, "magnetic_order": "antiferromagnetic"}, "notes_on_the_results": {"notes": ["The anisotropy is not settled, since the spins' response to spin–orbit coupling could not be solved in second variation. Self-consistent runs, which don't need that response, weren't made.", "The remaining notes are on the crystal's structure and ground state.", "Without a U, the gap in r²SCAN of a compound with moments on an open d shell can be several times too narrow."]}, "run_times": {"this_calculation": ["r²SCAN single point with force-theorem magnetic anisotropy, stopped by an error (36 atoms, 75 k-points, spin-polarised): 1.7 min on 16 vCPUs (AMD EPYC).", "r²SCAN single point (36 atoms, 75 k-points, spin-polarised): 28 s on 16 vCPUs (AMD EPYC).", "pymatgen, Ewald sums of magnetic dipoles: 2 s on 4 vCPUs (AMD EPYC).", "Together these used 35 vCPU-minutes."]}}